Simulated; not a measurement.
{"formula": "RbTlMnBr4", "space_group": "P2_1/m", "property": "altermagnetism and spin splitting", "method": {"name": "r²SCAN+U+rVV10 (U = 1.7 eV on Mn)", "program": "dft", "known_error": "Its classing of a given order agreed with a second analysis for all 137 antiferromagnets in our tests, so it is as sure as the calculated order and structure."}, "notes": ["These values belong to the calculated collinear order, which may well not be the real one, and another order would have others.", "In the calculated order, spins are opposed in half of the Mn–Mn pairs at 6.05 Å and in half at 6.33 Å. The real crystal's pattern can be another.", "The values leave out spin–orbit coupling.", "The remaining notes are on the crystal's structure and ground state.", "In our tests on five chlorides and bromides, the gap in r²SCAN with a U was up to 1.5 eV too narrow.", "With spin–orbit coupling a gap in r²SCAN+U+rVV10 is usually too narrow, so it needn't be nearer the real one than the gap without.", "r²SCAN+U+rVV10 can choose the wrong magnetic order, or give one to a crystal that really has none."], "values": {"is_altermagnet": false, "largest_spin_moment_within_a_sphere_μB": 4.38}, "structure": {"cell": {"a": 7.274, "b": 7.397, "c": 9.394, "beta": 109.56}, "sites": [["Rb", "2e", 0.2001, 0.25, 0.0398], ["Tl", "2e", 0.2811, 0.25, 0.5776], ["Mn", "2e", 0.7869, 0.25, 0.2197], ["Br", "2e", 0.5684, 0.25, 0.3729], ["Br", "2e", 0.6235, 0.25, 0.9378], ["Br", "4f", 0.0234, 0.5077, 0.286]], "relaxed_in": "r²SCAN+U+rVV10 (U = 1.7 eV on Mn)", "starting_structure": "a calculated one from the Alexandria database"}, "ground_state": {"method": "r²SCAN+U+rVV10", "program": "dft", "energy_above_hull_meV_per_atom": 43, "magnetic_order": "antiferromagnetic"}, "notes_on_the_results": {"notes": ["It isn't an altermagnet, since a translation takes one spin's atoms to the other's, which makes the two spins' bands the same at every k-point. None of the orders that were searched is one."]}}